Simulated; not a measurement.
{"formula": "SrAlF5", "space_group": "P2_1/c", "property": "refractive index and optical absorption", "method": {"name": "r²SCAN by independent particles, moved to HSE06's gap, without excitons, local fields, phonons or spin–orbit coupling", "program": "dft", "known_error": "In our tests on 54 crystals with direct gaps over 1.2 eV, it missed the refractive index measured below the gap by 3% on average, while Abbe numbers were about a quarter too high, and absorption near the edge was often only half the measured."}, "notes": ["The onsets rest on HSE06's gap, which is too narrow in such halides, and leave out excitons, which lower a real edge and so take back part of that error. In our tests on five, that gap lay from 1.5 eV under the measured edge of absorption to 0.3 above it.", "The remaining notes are on the crystal's structure and ground state.", "The gap of a halide in r²SCAN is typically 25 to 35% too narrow, by our tests."], "structure": {"cell": {"a": 8.93, "b": 7.446, "c": 13.425, "beta": 127.51}, "sites": [["Sr", "4e", 0.1752, 0.2183, 0.3595], ["Sr", "4e", 0.2642, 0.7202, 0.5395], ["Al", "4e", 0.2961, 0.206, 0.6641], ["Al", "4e", 0.3052, 0.6962, 0.3133], ["F", "4e", 0.0747, 0.2142, 0.6367], ["F", "4e", 0.1179, 0.7303, 0.1507], ["F", "4e", 0.1517, 0.5616, 0.3314], ["F", "4e", 0.2226, 0.611, 0.8489], ["F", "4e", 0.2295, 0.0511, 0.5428], ["F", "4e", 0.2392, 0.1111, 0.0604], ["F", "4e", 0.3704, 0.0122, 0.7757], ["F", "4e", 0.3978, 0.1628, 0.3023], ["F", "4e", 0.458, 0.6901, 0.7865], ["F", "4e", 0.4906, 0.6811, 0.4766]], "relaxed_in": "r²SCAN", "starting_structure": "a measured one from the Crystallography Open Database"}, "values": {"refractive_index_at_long_wavelengths": 1.42, "electronic_permittivity": 2.03, "refractive_index_at_589_nm": 1.43, "refractive_index_at_589_nm_by_polarisation": {"along b": 1.42, "perpendicular to the bc plane": 1.43, "along c": 1.44}, "birefringence_at_long_wavelengths": 0.012, "birefringence_at_589_nm": 0.012, "abbe_number": 130, "onset_of_direct_absorption_at_1_per_μm_eV": 10.11, "onset_above_band_gap_eV": 0.29, "onset_of_direct_absorption_at_10_per_μm_eV": 10.74, "direct_absorption_at_589_nm_per_μm": 0, "efficiency_of_an_ideal_solar_cell_0.5_μm_thick_by_direct_absorption_percent": 0.0}, "ground_state": {"method": "r²SCAN", "program": "dft", "energy_above_hull_meV_per_atom": 0, "magnetic_order": "none"}, "notes_on_the_results": {"notes": ["Every transition is moved up by 1.38 eV, which makes the least direct gap 9.83 eV, as in HSE06. That is also its band gap, to within 0.02 eV.", "The transition across r²SCAN's least direct gap, at Γ, is weak: its Kane energy 2|p|²/m is 0.28 eV, as a mean over polarisations. That is summed over the 4 transitions within about 0.03 eV of the lowest. The first transition at that point whose mean Kane energy is 1 eV or more lies 0.29 eV higher.", "Some polarisation reaches 1 per μm at 10.02 eV, and at 10.30 eV all of them do, a spread of 0.28 eV. The first polarisation lies along b and the last at 21° from c, 90° apart.", "Up to 17 eV, the mean ε₂, smoothed, has a peak of 2.2 at 13.5 eV."]}, "run_times": {"this_property": ["HSE06 single point with band energies (56 atoms, 8 k-points, bands at 4 k-points): 49 s on 32 vCPUs (AMD EPYC).", "r²SCAN single point with independent-particle optics, 2 runs (56 atoms, 24 k-points): 35 s (1 k-point for the optics, 167 empty bands) and 16 min (228 empty bands) on 16 vCPUs (AMD EPYC).", "Together these used 4.9 vCPU-hours."]}}